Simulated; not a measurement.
{"formula": "GdThAu2", "space_group": "Pmn2_1", "property": "electric field gradients and quadrupole couplings", "method": {"name": "r²SCAN", "program": "dft", "known_error": "These runs use the DFT code's usual PAW data, as the ground state did."}, "notes": ["The gradients are for atoms at rest. Vzz is the tensor's principal value of largest size. A coupling is the size of eQVzz/h, for the isotope's tabulated quadrupole moment Q (Stone, IAEA, INDC(NDS)-0833, 2021). A site's number counts its element's sites in the structure's order.", "Spin–orbit coupling is left out, which can move the gradients at and beside Gd, Th and Au. In our tests it moved some heavy elements' by next to nothing, and Bi's in Bi₂Se₃ by over half.", "The gradient at Gd is less sure than the known error says: in our tests on three metals, Gd's was 0.4 to 1.6 times the measured one.", "We haven't compared a gradient at Th with measurement, so the known error doesn't cover it.", "The gradients are those of the magnetic state, whose order, uneven filling of the orbitals or slight distortion can give a site a gradient or an asymmetry that the structure's symmetry forbids. Where it makes a site's atoms differ, the largest is given. An NQR line leaves out the hyperfine field of that order, which would split it.", "The remaining notes are on the crystal's structure and ground state.", "r²SCAN can choose the wrong magnetic order in a metal."], "caution": "Some of these results are doubtful; see the notes after them.", "values": {"sites": {"Gd": {"Vzz_1e21_V_per_m2": 7.53, "asymmetry": 0.43, "isotope": "155Gd", "quadrupole_coupling_size_MHz": 231, "highest_NQR_line_MHz": 119}, "Th": {"Vzz_1e21_V_per_m2": 20.6, "asymmetry": 0.13, "isotope": "229Th", "quadrupole_coupling_size_MHz": 1546, "highest_NQR_line_MHz": 462}, "Au1": {"Vzz_1e21_V_per_m2": 19.9, "asymmetry": 0.19, "Vzz_axis": "at 89° to its shortest bond (to Au)", "isotope": "197Au", "quadrupole_coupling_size_MHz": 263, "highest_NQR_line_MHz": 132}, "Au2": {"Vzz_1e21_V_per_m2": 16.8, "asymmetry": 0.04, "Vzz_axis": "at 86° to its shortest bond (to Au)", "isotope": "197Au", "quadrupole_coupling_size_MHz": 223, "highest_NQR_line_MHz": 111}}}, "structure": {"cell": {"a": 4.66, "b": 7.391, "c": 5.903}, "sites": [["Gd", "2a", 0, 0.0671, 0], ["Th", "2a", 0, 0.5741, 0.2096], ["Au", "2a", 0, 0.2008, 0.5051], ["Au", "2a", 0, 0.709, 0.6978]], "relaxed_in": "r²SCAN", "starting_structure": "a guess, made by putting other elements into another crystal's structure, and relaxing or resizing it with learned potentials"}, "ground_state": {"method": "r²SCAN", "program": "dft", "energy_above_hull_meV_per_atom": 4, "magnetic_order": "antiferromagnetic", "kind_of_order_is_decided_in_this_method": false}, "notes_on_the_results": {"notes": ["By Löwdin's projections in the DFT code, Au1's d orbitals hold 9.51 electrons, and dxy + dx²−y² − (dxz + dyz)/2 − dz² is −0.01, with z along the axis of Vzz; Au2's d orbitals hold 9.49 electrons, and dxy + dx²−y² − (dxz + dyz)/2 − dz² is −0.03, with z along the axis of Vzz. These counts move charge from anions to cations, so they compare only between sites with like neighbours, and to about 0.03 electron. A positive imbalance makes Vzz more positive, but uneven p orbitals, which aren't counted, often outweigh it.", "The gradient at Au1 and Au2 is less sure than the known error says. Those of linear gold(I) were 11 to 38% too small, and those of square-planar gold(III) up to 1.9 mm/s off, most of all where the measured one is near zero.", "At Gd and Th, a coarser mesh of k-points may change the gradient by up to a quarter, or by 0.04 × 10²¹ V/m² where it is small.", "The remaining notes are on the crystal's structure and ground state.", "The magnetic order is undecided, since the lowest states are too close to rank with confidence."]}, "run_times": {"this_property": ["r²SCAN single point with electric field gradients (16 atoms, 480 k-points, spin-polarised): 4.0 min on 16 vCPUs (Intel Xeon).", "r²SCAN single point with electric field gradients on a coarser k-mesh as a check (16 atoms, 240 k-points, spin-polarised): 6.2 min on 16 vCPUs (Intel Xeon).", "r²SCAN single point (16 atoms, 252 k-points, spin-polarised): 3.9 min on 16 vCPUs (Intel Xeon).", "Together these used 3.8 vCPU-hours."]}}